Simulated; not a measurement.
{"formula": "BiCdO2Cl", "space_group": "P2_1/m", "property": "relaxed structure and ground state", "method": {"name": "r²SCAN+D4", "program": "dft", "in_general": "The crystal is relaxed with density functional theory in a plane-wave PAW code, using r²SCAN+D4, with spin. That is r²SCAN, a meta-GGA functional, with the D4 correction for dispersion forces. DFT starts from a learned potential's guess (PET-MAD or PET-OMat) where that lies near the starting structure, and from the starting structure too where the guess goes far. A few collinear magnetic orders are tried wherever a moment survives, and the relaxation keeps the starting symmetry unless such an order lowers it. All this is at 0 K, for perfectly ordered crystals, without zero-point energy, spin–orbit coupling or a Hubbard U. D4 adds an attraction between pairs of atoms, whose strength goes by their elements, their numbers of neighbours and their estimated charges, and a term for triples. For many elements the pairs' strength can change abruptly with the number of neighbours, which put steps of up to 40 meV per atom in the energies of their measured crystals as we scaled the cells. Such steps turned up with Be, Na, Mg, K, Ca, Cr, Mn, Fe, Co, Ni, Rb, Sr, Tc, Ru, Pd, In, Sn, Cs, Ba, Eu, Re, Os, Tl and Pb, though seldom with some of them. Smaller ones, of up to about 7 meV per atom, also turned up with some of the other elements, most often Mo and W.", "caveats": ["Spin–orbit coupling, which is left out, may narrow this gap. In our tests on 266 insulators with bismuth, pooled over methods from PBE and r²SCAN to hybrids and G₀W₀, it took 0.45 eV off the gap in the median, and up to 1.7."]}, "values": {"volume_Å3_per_atom": 18.68, "density_g_per_cm3": 6.91, "formation_energy_eV_per_atom": -1.426, "band_gap_eV": 3.49, "least_direct_gap_eV": 3.6, "magnetic_order": "none"}, "structure": {"cell": {"a": 6.063, "b": 4.139, "c": 7.595, "beta": 101.39}, "sites": [["Bi", "2e", 0.1914, 0.25, 0.405], ["Cd", "2e", 0.1612, 0.25, 0.9077], ["O", "2e", 0.9565, 0.25, 0.5924], ["O", "2e", 0.9879, 0.25, 0.1464], ["Cl", "2e", 0.5423, 0.25, 0.8159]], "relaxed_in": "r²SCAN+D4", "starting_structure": "a measured one from the Crystallography Open Database", "before_relaxation": {"space_group": "P2_1/m", "cell": {"a": 6.059, "b": 4.14, "c": 7.588, "beta": 101.53}, "sites": [["Bi", "2e", 0.1899, 0.25, 0.4046], ["Cd", "2e", 0.1637, 0.25, 0.9092], ["O", "2e", 0.945, 0.25, 0.6], ["O", "2e", 0.987, 0.25, 0.136], ["Cl", "2e", 0.536, 0.25, 0.8182]]}}, "measured": ["Measured at 293 K: a = 6.059 Å, b = 4.140 Å, c = 7.588 Å and β = 101.53° (Kirik et al., Acta Crystallographica C, 2001; COD 2012362). The relaxed volume is 0.2% larger. In the measured cell, the relaxed fractional coordinates put every atom within 0.10 Å of its measured place."], "notes_on_the_results": {"notes": ["Relaxed BiCdO₂Cl: space group P2_1/m, 10 atoms in the primitive cell, 18.68 Å³ per atom, 6.91 g/cm³", "Neighbours: Bi has 4 O (1 at 2.10, 1 at 2.20 and 2 at 2.26 Å) and 2 Cl at 3.28 Å [1 more Cl at 3.41 Å]. Cd has 4 O (2 at 2.26, 1 at 2.27 and 1 at 2.47 Å) and 3 Cl (1 at 2.54 and 2 at 3.23 Å) [1 more Cl at 3.68 Å]. O1 has 3 Bi (1 at 2.20 and 2 at 2.26 Å) and 1 Cd at 2.47 Å. O2 has 1 Bi at 2.10 Å and 3 Cd (2 at 2.26 and 1 at 2.27 Å). Cl has 3 Cd (1 at 2.54 and 2 at 3.23 Å) and 2 Bi at 3.28 Å. The shortest Cd–Cd distance is 3.34 Å, Bi–Cd 3.53 Å and Bi–Bi 3.62 Å.", "The strongest bonds, judged by their lengths, form layers, but the longer bonds between those, of which the shortest is Cd–Cl at 3.23 Å, add up to enough for the network to count as three-dimensional. They wouldn't if all were about 0.1 Å longer, so calling it three-dimensional says little about how firmly the layers hold.", "Formation energy: −1.426 eV per atom, from rhombohedral Bi (space group R-3m), hcp Cd (space group P6_3/mmc), O₂ molecules and Cl₂ molecules.", "Magnetism: no moments survive from a start with parallel spins.", "Band gap (r²SCAN+D4): 3.49 eV, indirect, from a point near k = (0.2, 0, 0.25) to the zone-boundary point k = (0, 0, 0.5). At their nearest, the two edges' k-points lie 0.27 Å⁻¹ apart. The least direct gap is 3.60 eV, at the zone-boundary point k = (0, 0, 0.5). Spin–orbit coupling, which is left out, may narrow this gap. In our tests on 266 insulators with bismuth, pooled over methods from PBE and r²SCAN to hybrids and G₀W₀, it took 0.45 eV off the gap in the median, and up to 1.7. Here k is in the reciprocal axes of the conventional cell."]}, "run_times": {"this_calculation": ["r²SCAN+D4 single point (10 atoms, 48 k-points, spin-polarised): 12 s on 4 vCPUs (Intel Xeon).", "r²SCAN+D4 relaxation (10 atoms, 48 k-points, 8 steps): 27 s on 4 vCPUs (Intel Xeon).", "r²SCAN+D4 relaxation (10 atoms, 200 k-points, 2 steps): 18 s on 16 vCPUs (Intel Xeon).", "r²SCAN+D4 single point with band energies (10 atoms, 48 k-points, bands at 121 k-points): 6 s on 16 vCPUs (AMD EPYC).", "r²SCAN+D4 single point with band energies (10 atoms, 48 k-points, bands at 47 k-points): 10 s on 4 vCPUs (Intel Xeon).", "Together these used 9.7 vCPU-minutes."]}}